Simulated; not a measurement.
{"formula": "RbK2CrF8", "space_group": "P2/m", "property": "electric field gradients and quadrupole couplings", "method": {"name": "r²SCAN+U (U = 1 eV on Cr)", "program": "dft", "known_error": "In our tests on 74 crystals, none a known magnet or with a U, 83 quadrupole couplings lay typically 10% from the measured ones, but small ones can be far off, and in four salts with nearly degenerate d orbitals Fe's Mössbauer splittings were mostly 1.6 to 3 times too large."}, "notes": ["The gradients are for atoms at rest. Vzz is the tensor's principal value of largest size. A coupling is the size of eQVzz/h, for the isotope's tabulated quadrupole moment Q (Stone, IAEA, INDC(NDS)-0833, 2021). A site's number counts its element's sites in the structure's order.", "The gradients are those of the magnetic state, whose order, uneven filling of the orbitals or slight distortion can give a site a gradient or an asymmetry that the structure's symmetry forbids. Where it makes a site's atoms differ, the largest is given. An NQR line leaves out the hyperfine field of that order, which would split it.", "The remaining notes are on the crystal's structure and ground state.", "In our tests on five chlorides and bromides, the gap in r²SCAN with a U was up to 1.5 eV too narrow. We have tested no fluoride, whose gap may be several eV too narrow.", "r²SCAN+U can choose the wrong magnetic order, or give one to a crystal that really has none."], "caution": "Some of these results are doubtful; see the notes after them.", "structure": {"cell": {"a": 4.716, "b": 5.438, "c": 7.862, "beta": 103.82}, "sites": [["Rb", "1a", 0, 0, 0], ["K", "2n", 0.3892, 0.5, 0.6914], ["Cr", "1c", 0, 0, 0.5], ["F", "2m", 0.3076, 0, 0.7006], ["F", "2n", 0.2873, 0.5, 0.9974], ["F", "4o", 0.17, 0.2373, 0.3964]], "relaxed_in": "r²SCAN+U (U = 1 eV on Cr)", "starting_structure": "a calculated one from the Alexandria database"}, "values": {"sites": {"Rb": {"Vzz_1e21_V_per_m2": 3.67, "asymmetry": 0.27, "isotope": "87Rb", "quadrupole_coupling_size_MHz": 11.9, "highest_NQR_line_MHz": 6.0}, "K": {"Vzz_1e21_V_per_m2": -1.34, "asymmetry": 0.97, "isotope": "39K", "quadrupole_coupling_size_MHz": 1.95, "highest_NQR_line_MHz": 1.12}, "Cr": {"Vzz_1e21_V_per_m2": -11.6, "asymmetry": 0.1, "isotope": "53Cr", "quadrupole_coupling_size_MHz": 42.0, "highest_NQR_line_MHz": 21.0}, "F1": {"Vzz_1e21_V_per_m2": 10.7, "asymmetry": 0.09}, "F2": {"Vzz_1e21_V_per_m2": 25.5, "asymmetry": 0.03}, "F3": {"Vzz_1e21_V_per_m2": 9.02, "asymmetry": 0.56}}}, "ground_state": {"method": "r²SCAN+U", "program": "dft", "energy_above_hull_meV_per_atom": 24, "magnetic_order": "ferrimagnetic", "kind_of_order_is_decided_in_this_method": false}, "notes_on_the_results": {"notes": ["Where the asymmetry is near 1, Vzz's sign and axis say little.", "The remaining notes are on the crystal's structure and ground state.", "The crystal's relaxation began in space group P-1 with 12 atoms in the primitive cell, and ended within 0.03 Å of the higher symmetry of space group P2/m.", "The magnetic order is undecided, since the orders that were compared may have ended in different structures or states.", "The electrons with a U may settle in several states, and this is the lowest that a search found in this cell."]}, "run_times": {"this_property": ["r²SCAN+U single point with electric field gradients (24 atoms, 100 k-points, spin-polarised): 2.8 min on 16 vCPUs (Intel Xeon)."]}}